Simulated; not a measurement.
{"material": "amorphous Y₀.₇Hf₀.₃O₁.₆₅ on GaN", "family": "amorphous insulators on GaN and silicon carbide", "design": {"channel": "GaN", "host": "Y", "guest": "Hf", "share": 0.3, "nitrogen": 0}, "what": "one cell of amorphous Y₀.₇Hf₀.₃O₁.₆₅", "formula": "Hf11Y26O61", "method": "Quenched from the melt with the learned potential PET-MAD, which also gave the vibrations, and relaxed with its cell in r²SCAN (our DFT code). The gap with vibrations is from one snapshot, so its difference from the gap at rest is noisy. A gap is at Γ. It passes over one filled level for every 20 anions, and up to as many empty ones that are spread over fewer than ten atoms. The optical permittivity is from r²SCAN in VASP.", "check_against_measurements": {"summary": "Barriers for holes were compared with 18 photoemission values from three groups, mostly of simple oxides on GaN. A change of insulator within one group's values was 0.63 eV off, against 1.03 eV for predicting no change, but among the metal oxides alone it was hardly better than predicting no change. Barriers for electrons failed the same check (1.6 eV off, no better than no change), and oxynitrides, the interface's own dipole and the other properties are unchecked.", "properties": {"barrier for holes": {"bar": "missed, with an error in a change of 0.63 eV, where 0.5 was allowed and predicting no change gives 1.03", "least_change_taken_as_resolved": "0.65 eV"}}, "failed": {"barrier for electrons": "an error in a change of 1.63 eV, against a bar of 0.50 and 1.60 for predicting no change"}}, "known_limit": "Against 12 measured cases on GaN and SiC, ten of this method's conduction edges were within about 0.8 eV, as often high as low. MgO's was about 3 eV too low, and that of an oxide of Al and Ti 1.5 eV too high. So a change in the barrier for electrons between insulators was no better than predicting none.", "caveats": ["By our own rule, a cell is partly crystallised if its cations' strongest Bragg peak is over half a perfect crystal's. Glassy ones have 0.15 to 0.4 of it, and some lie between.", "The hybrid's gaps of these glasses can miss those of real films by about 2 eV either way. Silica's is 9.9 eV against a measured 8.9 (Afanas'ev and Stesmans, 2000), and MgO's barriers on GaN are 2.3 eV for holes and 0.1 for electrons, against a measured 1.2 and 2.8 (Supardan and colleagues, 2019)."], "quench_ps": 13.8, "partly_crystallised": false, "density_g_cm3": 6.358, "optical_permittivity_zz": 3.93, "gap_ev": {"r2scan": 4.274, "hse06": 5.273, "dielectric_dependent_pbe0": 6.055, "dielectric_dependent_pbe0_with_vibrations": 5.955}, "cations": {"Hf": {"anions_around": 6.0, "median_bond_angstrom": 2.096}, "Y": {"anions_around": 6.654, "median_bond_angstrom": 2.305}}, "largest_force_left_ev_angstrom": 0.046, "structure_from_learned_potential": {"lattice_angstrom": [[11.112, 0.0, 0.0], [0.0, 11.112, 0.0], [0.0, 0.0, 11.112]], "sites_fractional": [["O", 0.2209, 0.0201, 0.1476], ["Hf", 0.2248, 0.2126, 0.5349], ["Y", 0.3677, 0.1422, 0.8025], ["Y", 0.7465, 0.7058, 0.7796], ["O", 0.6822, 0.1657, 0.8169], ["O", 0.8952, 0.3935, 0.4633], ["Y", 0.1451, 0.1435, 0.0058], ["Hf", 0.8567, 0.1258, 0.7638], ["Hf", 0.6208, 0.9715, 0.8308], ["Y", 0.5587, 0.8045, 0.52], ["O", 0.8649, 0.3066, 0.7252], ["O", 0.2379, 0.279, 0.1264], ["Y", 0.8668, 0.2091, 0.0745], ["Y", 0.6351, 0.3679, 0.8614], ["O", 0.5776, 0.7997, 0.8919], ["O", 0.215, 0.6044, 0.3778], ["O", 0.8919, 0.8032, 0.2195], ["O", 0.5119, 0.0361, 0.9753], ["Y", 0.6245, 0.6871, 0.0626], ["O", 0.1397, 0.884, 0.3524], ["Y", 0.5993, 0.1904, 0.605], ["Hf", 0.0356, 0.6757, 0.7068], ["O", 0.8077, 0.6999, 0.9716], ["O", 0.6526, 0.0545, 0.3292], ["O", 0.7519, 0.0159, 0.1075], ["Y", 0.821, 0.6287, 0.3758], ["O", 0.6995, 0.5709, 0.5276], ["O", 0.39, 0.8776, 0.4611], ["O", 0.8035, 0.967, 0.8592], ["Y", 0.8512, 0.919, 0.5584], ["O", 0.1531, 0.8097, 0.6276], ["O", 0.9683, 0.2289, 0.2483], ["Y", 0.0822, 0.4803, 0.4815], ["O", 0.3283, 0.7937, 0.2028], ["O", 0.4326, 0.7744, 0.6766], ["O", 0.3835, 0.2769, 0.5883], ["Y", 0.6159, 0.4034, 0.1976], ["O", 0.6031, 0.5722, 0.8454], ["O", 0.4689, 0.6461, 0.4287], ["O", 0.9726, 0.1798, 0.8926], ["Y", 0.8028, 0.199, 0.381], ["Y", 0.3743, 0.6022, 0.2571], ["O", 0.2408, 0.1048, 0.3861], ["O", 0.7773, 0.1086, 0.5865], ["O", 0.886, 0.5463, 0.7169], ["Hf", 0.1842, 0.6573, 0.969], ["O", 0.8897, 0.0115, 0.3769], ["O", 0.8983, 0.7833, 0.6878], ["Hf", 0.3105, 0.937, 0.3191], ["O", 0.6331, 0.3751, 0.6663], ["O", 0.6101, 0.8279, 0.1887], ["Y", 0.9214, 0.8685, 0.0144], ["O", 0.7171, 0.2349, 0.2003], ["O", 0.4201, 0.5477, 0.6551], ["O", 0.2358, 0.0812, 0.6595], ["O", 0.4924, 0.5362, 0.0968], ["O", 0.649, 0.3087, 0.4453], ["O", 0.4944, 0.2621, 0.1186], ["Y", 0.8831, 0.5411, 0.0717], ["O", 0.3182, 0.543, 0.8774], ["O", 0.5066, 0.0482, 0.709], ["O", 0.996, 0.3737, 0.0367], ["O", 0.1269, 0.3311, 0.6305], ["O", 0.4479, 0.414, 0.3183], ["Y", 0.3549, 0.3991, 0.0143], ["Y", 0.0233, 0.368, 0.8289], ["Y", 0.2981, 0.7002, 0.5433], ["Y", 0.0546, 0.044, 0.2731], ["O", 0.1919, 0.3342, 0.3863], ["Hf", 0.75, 0.9099, 0.2687], ["Y", 0.083, 0.7174, 0.2722], ["O", 0.0808, 0.8033, 0.851], ["Hf", 0.7979, 0.4336, 0.6054], ["O", 0.4354, 0.0473, 0.2286], ["Hf", 0.592, 0.1001, 0.1522], ["O", 0.2421, 0.0134, 0.891], ["Hf", 0.4477, 0.6664, 0.8132], ["O", 0.9775, 0.5414, 0.2525], ["O", 0.1714, 0.5667, 0.6364], ["Y", 0.5239, 0.4673, 0.5042], ["O", 0.6752, 0.8672, 0.672], ["O", 0.7294, 0.5702, 0.2015], ["O", 0.9918, 0.0409, 0.0845], ["O", 0.3315, 0.7609, 0.9326], ["O", 0.9814, 0.6536, 0.4848], ["O", 0.447, 0.3203, 0.8524], ["Y", 0.2936, 0.4219, 0.7239], ["O", 0.0683, 0.5652, 0.8642], ["O", 0.064, 0.7333, 0.0769], ["O", 0.2121, 0.2913, 0.8719], ["Y", 0.3556, 0.2364, 0.2719], ["Y", 0.359, 0.9215, 0.0434], ["Hf", 0.1388, 0.9442, 0.7395], ["O", 0.7506, 0.3946, 0.0187], ["O", 0.9886, 0.0203, 0.6833], ["O", 0.2248, 0.5404, 0.1114], ["O", 0.7384, 0.8098, 0.4261], ["Y", 0.0942, 0.3868, 0.2093]]}, "structure_after_r2scan": {"lattice_angstrom": [[11.355, 0.076, -0.216], [0.076, 10.987, 0.002], [-0.216, 0.002, 10.996]], "sites_fractional": [["O", 0.2284, 0.0079, 0.1385], ["Hf", 0.2223, 0.2141, 0.5292], ["Y", 0.3654, 0.1441, 0.7923], ["Y", 0.7477, 0.6803, 0.7612], ["O", 0.6867, 0.1704, 0.8165], ["O", 0.8859, 0.4215, 0.4564], ["Y", 0.148, 0.135, 0.004], ["Hf", 0.8561, 0.1163, 0.7681], ["Hf", 0.6203, 0.968, 0.838], ["Y", 0.5566, 0.8092, 0.5231], ["O", 0.8746, 0.2892, 0.7027], ["O", 0.241, 0.2712, 0.1259], ["Y", 0.8647, 0.2096, 0.0768], ["Y", 0.6215, 0.3732, 0.8736], ["O", 0.5426, 0.8142, 0.9102], ["O", 0.2154, 0.6084, 0.3707], ["O", 0.8902, 0.8055, 0.2109], ["O", 0.5189, 0.0493, 0.9777], ["Y", 0.6238, 0.6867, 0.0575], ["O", 0.1514, 0.8794, 0.3443], ["Y", 0.6064, 0.1898, 0.6185], ["Hf", 0.0395, 0.6758, 0.7035], ["O", 0.7998, 0.6968, 0.9636], ["O", 0.66, 0.057, 0.3328], ["O", 0.7558, 0.0308, 0.1114], ["Y", 0.8172, 0.621, 0.3887], ["O", 0.6992, 0.5831, 0.5547], ["O", 0.3912, 0.8818, 0.4565], ["O", 0.801, 0.9649, 0.8661], ["Y", 0.8563, 0.9117, 0.5541], ["O", 0.1515, 0.81, 0.6316], ["O", 0.972, 0.2293, 0.2489], ["Y", 0.0782, 0.4827, 0.4709], ["O", 0.3516, 0.793, 0.1946], ["O", 0.4276, 0.7779, 0.6736], ["O", 0.3771, 0.2716, 0.5943], ["Y", 0.6174, 0.4105, 0.2047], ["O", 0.5944, 0.5822, 0.855], ["O", 0.4701, 0.6488, 0.4332], ["O", 0.9704, 0.1798, 0.896], ["Y", 0.8037, 0.1943, 0.3832], ["Y", 0.3739, 0.6019, 0.2573], ["O", 0.2413, 0.1067, 0.3777], ["O", 0.7703, 0.0902, 0.5901], ["O", 0.8963, 0.5314, 0.7169], ["Hf", 0.1834, 0.652, 0.9697], ["O", 0.898, 0.0091, 0.3782], ["O", 0.8937, 0.7718, 0.6855], ["Hf", 0.3146, 0.9379, 0.3058], ["O", 0.6345, 0.381, 0.6809], ["O", 0.6129, 0.8456, 0.1715], ["Y", 0.9229, 0.8593, 0.007], ["O", 0.7187, 0.2421, 0.207], ["O", 0.4119, 0.5484, 0.6576], ["O", 0.2257, 0.0794, 0.6532], ["O", 0.4936, 0.5378, 0.0999], ["O", 0.67, 0.3182, 0.4672], ["O", 0.4962, 0.2699, 0.1228], ["Y", 0.8812, 0.5464, 0.0799], ["O", 0.322, 0.5435, 0.882], ["O", 0.5099, 0.047, 0.7113], ["O", 0.9914, 0.3825, 0.0305], ["O", 0.123, 0.333, 0.6204], ["O", 0.4566, 0.4136, 0.3291], ["Y", 0.3543, 0.3929, 0.0147], ["Y", 0.0201, 0.3648, 0.8226], ["Y", 0.2944, 0.7095, 0.5362], ["Y", 0.0572, 0.0418, 0.2724], ["O", 0.1958, 0.3402, 0.3819], ["Hf", 0.752, 0.9108, 0.2632], ["Y", 0.0678, 0.7168, 0.2798], ["O", 0.0746, 0.8032, 0.8545], ["Hf", 0.7942, 0.4223, 0.6042], ["O", 0.4402, 0.0556, 0.2328], ["Hf", 0.5917, 0.106, 0.1538], ["O", 0.251, 0.0145, 0.8866], ["Hf", 0.4387, 0.6733, 0.8155], ["O", 0.9806, 0.5322, 0.2613], ["O", 0.1699, 0.5725, 0.6227], ["Y", 0.5231, 0.4743, 0.5181], ["O", 0.6672, 0.8506, 0.6894], ["O", 0.7295, 0.5779, 0.2088], ["O", 0.9958, 0.0342, 0.0827], ["O", 0.3132, 0.7648, 0.9231], ["O", 0.985, 0.6724, 0.4725], ["O", 0.4414, 0.3185, 0.8516], ["Y", 0.282, 0.4292, 0.724], ["O", 0.0897, 0.5571, 0.8476], ["O", 0.0477, 0.7006, 0.0744], ["O", 0.2097, 0.29, 0.8694], ["Y", 0.3604, 0.2402, 0.2779], ["Y", 0.3782, 0.9154, 0.0334], ["Hf", 0.1403, 0.9445, 0.7437], ["O", 0.7466, 0.3992, 0.0251], ["O", 0.9857, 0.0122, 0.6903], ["O", 0.2317, 0.5314, 0.1106], ["O", 0.7349, 0.8101, 0.4235], ["Y", 0.1008, 0.3876, 0.1995]]}, "run_times": ["r²SCAN and HSE06 on the channel's crystal in our DFT code (4 atoms): 11 s on 16 vCPUs (Intel Xeon).", "melt, quench and vibrations of the glass with PET-MAD, 6 runs (98 atoms): 1,055 to 2,148 s each on 4 vCPUs (AMD EPYC, Intel Xeon).", "r²SCAN relaxation of the glass in our DFT code, 6 runs (98 atoms): 150 to 453 s each on 16 vCPUs (AMD EPYC, Intel Xeon).", "levels of the glass in our DFT code, once with HSE06 and twice with dielectric-dependent PBE0, 6 runs (98 atoms): 297 to 705 s each on 16 vCPUs (AMD EPYC, Intel Xeon).", "melt and quench of the insulator on the channel with PET-MAD, 10 runs (283 atoms): 652 to 1,603 s each on 16 vCPUs (AMD EPYC, Intel Xeon).", "r²SCAN relaxation of the stack in our DFT code, 10 runs (373 atoms): 377 to 908 s each on 16 vCPUs (AMD EPYC, Intel Xeon)."]}